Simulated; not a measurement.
{"formula": "RuSeS", "space_group": "Pmn2_1", "property": "band gap under pressure", "method": {"name": "r²SCAN, from cells of slightly less and more volume with the shape and atoms relaxed, at 0 K", "program": "dft", "known_error": "In our tests of r²SCAN on nine mostly stiff crystals without moments, the gap's dE/d ln V was on average 1.0 eV from the measured one and its dE/dP 7 meV per GPa, though a soft crystal's error per GPa can be many times that."}, "caution": "Some of these results are doubtful; see the notes after them.", "structure": {"cell": {"a": 3.67, "b": 4.741, "c": 5.819}, "sites": [["Ru", "2a", 0, 0.2365, 0], ["Se", "2a", 0, 0.4542, 0.3801], ["S", "2a", 0, 0.0464, 0.6253]], "relaxed_in": "r²SCAN", "starting_structure": "a calculated one from the Alexandria database"}, "values": {"gap_slope_with_pressure_meV_per_GPa": 3.7, "gap_slope_with_log_volume_eV": -0.56, "least_direct_gap_slope_with_log_volume_eV": -1.17, "hydrostatic_bulk_modulus_GPa": 154}, "ground_state": {"method": "r²SCAN", "program": "dft", "energy_above_hull_meV_per_atom": 44, "band_gap_eV": 0.88, "magnetic_order": "none"}, "notes_on_the_results": {"notes": ["With 2% less and more volume (steps of 0.02 in ln V), and the shape and atoms relaxed, the pressure changes by +3.23 and −2.93 GPa, which is a bulk modulus of 154 GPa. Each 1% of volume changes a by 0.32%, b by 0.38% and c by 0.30%.", "The r²SCAN gap changes by +10 meV when squeezed and by −13 meV when stretched, so dE/d ln V is −0.56 eV and dE/dP is 3.7 meV per GPa.", "The least direct gap changes by +22 meV when squeezed and by −24 meV when stretched, so its dE/d ln V is −1.17 eV and its dE/dP is 7.6 meV per GPa.", "A slope of under 1 eV in the volume is within the method's error, so even its sign is unsure.", "The remaining notes are on the crystal's structure and ground state.", "Another structure of this formula, one from the Materials Project in space group P2_13, lies 25 meV per atom below the crystal.", "At its size, the gap in r²SCAN is typically 20 to 40% too narrow, by our tests, and can be under half the real one."]}, "run_times": {"this_property": ["r²SCAN relaxation in a fixed cell, 6 runs (6 atoms, 400 k-points): from 18 s (1 step) to 43 s (4 steps) on 4 vCPUs (Intel Xeon), summing to 3.1 min.", "r²SCAN single point with band energies, 3 runs (6 atoms, bands at 74 k-points): from 16 s (240 k-points) to 16 s (224 k-points) on 4 vCPUs (Intel Xeon), summing to 48 s.", "Together these used 16 vCPU-minutes."]}}